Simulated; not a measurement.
{"formula": "HoNiSb", "space_group": "F-43m", "property": "refractive index and optical absorption", "method": {"name": "r²SCAN by independent particles, moved to HSE06's gap, without excitons, local fields, phonons or spin–orbit coupling", "program": "our DFT code"}, "notes": ["The 4f electrons of Ho are held in the core, so every transition from or to them is missing, and the real crystal can absorb light below these onsets.", "The onsets share the error of HSE06's gap. In our tests on eight compounds of Cr, Fe, Co or Ni without moments, HSE06's gap was always wider than the measured one, by 0.5 to 2.3 eV, about as much as it lay above plain r²SCAN's.", "Coordinates of k are in the reciprocal axes of the conventional cell.", "The remaining notes are on the crystal's structure and ground state.", "Ho is calculated as trivalent, with its 4f electrons held in the core, so their moment and levels are left out. Its PAW file is pslibrary's, regenerated with an added f projector that was set by agreement with VASP.", "The ground state's values with spin–orbit coupling are our DFT code's without it, plus the changes that VASP finds in r²SCAN, since our DFT code can't add it with our PAW files that hold 4f electrons in the core."], "caution": "Some of these results are doubtful; see the notes after them.", "structure": {"cell": {"a": 6.288}, "sites": [["Ho", "4a", 0, 0, 0], ["Ni", "4c", 0.25, 0.25, 0.25], ["Sb", "4b", 0.5, 0.5, 0.5]], "relaxed_in": "r²SCAN", "starting_structure": "a measured one from the Crystallography Open Database"}, "values": {"refractive_index_at_long_wavelengths": 3.97, "electronic_permittivity": 15.8, "refractive_index_at_589_nm": 4.59, "abbe_number": null, "onset_of_direct_absorption_at_1_per_μm_eV": 1.54, "onset_above_band_gap_eV": 1.11, "onset_of_direct_absorption_at_10_per_μm_eV": 1.58, "direct_absorption_at_589_nm_per_μm": 46, "efficiency_of_an_ideal_solar_cell_0.5_μm_thick_by_direct_absorption_percent": 4.2}, "ground_state": {"method": "r²SCAN", "program": "our DFT code", "energy_above_hull_meV_per_atom": 0, "magnetic_order_without_4f_moments": "none"}, "notes_on_the_results": {"notes": ["Every transition is moved up by 0.22 eV, which makes the least direct gap 1.54 eV, as in HSE06. The band gap in HSE06 is 0.44 eV, and without phonons nothing is absorbed between the two.", "The transition across r²SCAN's least direct gap, at a point near k = (0.17, 0.06, 0), is allowed: its Kane energy 2|p|²/m is 1.87 eV, as a mean over polarisations. Another strong transition lies only 0.15 eV higher, and isn't counted.", "Up to 9 eV, the mean ε₂, smoothed, has peaks of 19 at 2.1 eV, 16 at 4.4 eV and 13 at 5.4 eV.", "Light of 589 nm lies above the direct gap, so the index there is the real part of a complex one, which we haven't tested and which can change fast with the wavelength. The index doesn't rise from 656 nm to 486, where it is 5.24 and 3.84, so it has no Abbe number.", "Sunlight (AM1.5G) offers 66.8 mA/cm² above the band gap of 0.44 eV, of which a film 500 nm thick on a mirror, with no reflection at its front, absorbs 27.6 by direct transitions. With only the radiative loss of a perfect absorber with that gap, a film's efficiency would be 4.2%. With so indirect a gap a real film also absorbs with a phonon's help, as silicon does, and could be far more efficient.", "Spin–orbit coupling, which is left out, narrows the least direct gap by an estimated 0.08 eV, and may move the onsets by as much.", "The remaining notes are on the crystal's structure and ground state.", "Learned potentials relaxed some other structures of this formula and put them higher, and DFT didn't calculate them, so one may still be lower.", "Without spin–orbit coupling, a narrow gap in r²SCAN of a compound of Sb, Te, Hg or Tl can be too wide as well as too narrow."], "on_the_method": {"known_error": "We have no test with 4f electrons held in the core, and in our tests on 54 other crystals with direct gaps over 1.2 eV, it missed the refractive index measured below the gap by 3% on average."}}, "run_times": {"this_property": ["Our DFT code, HSE06 single point with band energies (3 atoms, 6×6×6 k-mesh, bands at 1 k-point): 15 s on 16 vCPUs (AMD EPYC).", "Our DFT code, r²SCAN single point with independent-particle optics, 2 runs (3 atoms, 8×8×8 k-mesh): 7 s (1 k-point for the optics, 16 empty bands) and 15 s (23 empty bands) on 4 vCPUs (AMD EPYC).", "Together these used 5.5 vCPU-minutes."]}}